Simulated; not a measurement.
{"formula": "Zn3BeSe4", "space_group": "P-43m", "property": "point defect", "of": {"defect": "Se vacancy"}, "method": {"name": "r²SCAN supercell at one k-point, searched from several starting structures in PBEsol, corrected for its size, and set against HSE06's band edges", "program": "VASP 6.6.1, with our DFT code for the band edges and the permittivity, and pydefect 0.10.1 for the correction", "known_error": "Seven anion vacancies' levels were 0.6 eV from measured ones on average; formation energies were 0.5 eV off for Schottky and Frenkel pairs, nearly all in halides, and a like calculation of neutral oxygen vacancies was 0.8 eV off."}, "notes": ["The remaining notes are on the crystal's structure and ground state.", "The gap in r²SCAN is typically 20 to 30% too narrow, by our tests."], "caution": "Some of these results are doubtful; see the notes after them.", "structure": {"cell": {"a": 5.54}, "sites": [["Zn", "3c", 0, 0.5, 0.5], ["Be", "1a", 0, 0, 0], ["Se", "4e", 0.2367, 0.2367, 0.2367]], "relaxed_in": "r²SCAN", "starting_structure": "a calculated one, made by putting other elements into a structure from the Materials Project or the Crystallography Open Database and relaxing it with the learned potential PET-OMat"}, "values": {"host_band_gap_eV": 2.99, "stable_charges": [2, 0, -2], "transition_levels": [{"charges": "+2/0", "above_valence_band_eV": 1.25, "below_conduction_band_eV": 1.74}, {"charges": "0/-2", "above_valence_band_eV": 2.54, "below_conduction_band_eV": 0.45}], "formation_energy_with_fermi_level_at_valence_band_top_eV": {"+2": -0.46, "+1": 1.28, "0": 2.04, "-1": 4.79, "-2": 7.11, "-3": 10.91}, "formation_energy_with_fermi_level_in_mid_gap_eV": 2.04, "growth_for_these_energies": {"favours_the_defect": "most", "chemical_potentials_from_elements_at_0_K_eV": {"Se": -1.7}, "in_equilibrium_with": ["the phases into which the crystal would decompose, in its place", "elemental Zn", "solid ZnSe from the Materials Project"]}, "opposite_growth": {"chemical_potentials_from_elements_at_0_K_eV": {"Se": 0.0}, "in_equilibrium_with": ["the phases into which the crystal would decompose, in its place", "elemental Se"], "adds_to_formation_energy_eV": 1.7}, "capture_of_a_carrier": {"charge_before": 1, "captures": "hole", "zero_phonon_line_eV": 1.74, "relaxation_energy_eV": 1.15, "mean_phonon_energy_meV": 15, "huang_rhys_factor": 75.9, "classical_barrier_to_nonradiative_capture_eV": 0.08, "emission_peak_if_radiative_eV": 0.6, "emission_width_at_300_K_eV": 0.58}}, "ground_state": {"method": "r²SCAN", "program": "our DFT code", "energy_above_hull_meV_per_atom": 17, "magnetic_order": "none"}, "notes_on_the_results": {"notes": ["Charges from +2 to −4 were calculated, in a supercell of 48 atoms whose images lie 9.6 Å apart. There, at one mean-value k-point, away from Γ, VASP relaxed 20 defect structures with PBEsol, and then, with r²SCAN, the best at each charge that the defect held. A relaxation stops, often at its first step in the second functional, once it is predicted to gain under 4 meV more in the first or 8 meV in the second, and that gain is counted. One that runs out of steps may have up to 50 meV left. The size correction (after Kumagai and Oba) uses a static permittivity of 9.0.", "Aligned by the mean electrostatic potential, HSE06's valence-band top lies 0.33 eV below r²SCAN's, and its conduction-band bottom 0.18 eV above r²SCAN's, whose gap is 2.48 eV with the supercell's settings. Unless it is said below, a deep level stays put while those edges move, so its depth changes by that edge's shift.", "The level (+2/0) takes more than one electron at once (negative U), and there the charge +1 lies 0.49 eV higher. The level (0/−2) takes more than one electron at once (negative U), and there the charge −1 lies 0.22 eV higher.", "At a charge of +2, its nearest Be (at first 2.27 Å away) moves about 0.6 Å outwards, and its 3 nearest Zn (at first 2.44 Å away) move about 0.55 Å outwards. At a charge of 0, its nearest Be (at first 2.27 Å away) moves about 0.6 Å outwards, and its 3 nearest Zn (at first 2.44 Å away) move about 0.55 Å inwards. At a charge of −2, one Zn atom nearby moves 1.6 Å towards the site, and then has 1 Be at 2.29 Å and 2 Zn at 2.85 to 2.91 Å.", "These energies put the crystal 17 meV per atom above its competing phases of other formulas, which is within the functional's error, so it is taken as level with them, which narrows the chemical potentials' range or fixes them.", "At a charge of +1 the defect can capture a hole from the valence-band top, which frees 1.74 eV. The atoms then move, by 7.8 amu^½ Å in mass-weighted distance, and give 1.15 eV to phonons, so the emission peaks at 0.60 eV. Of that relaxation, 0.14 eV is the correction for the cell's size, mostly for the ions' polarisation beyond it. The motion and its forces are only those within the cell. By the forces that set off that motion, the phonons' mean energy is 15 meV, and so the Huang–Rhys factor is 76. That makes the band 0.31 eV wide at half its height in the cold, and 0.58 eV at 300 K. The two states' parabolas cross 0.08 eV up, which is the classical barrier to capture without light. Any error in HSE06's gap passes into these energies. This capture is at the level (+2/+1), 1.74 eV above the valence-band top and 1.24 eV below the conduction-band bottom. That isn't among the levels above, since the state at a charge of +1 misses being stable by 0.49 eV where it comes nearest. In that state, with one unpaired electron and 46% of the atoms' spin on three Zn, its nearest Be (at first 2.27 Å away) moves about 0.55 Å outwards, and its 3 nearest Zn (at first 2.44 Å away) move by under 0.05 Å on average. Stiff modes rule the phonons' mean energy, so the Huang–Rhys factor is a lower bound. In our tests in GaN, this method's emission peaks were 0.15 to 0.9 eV too low.", "With the Fermi level at the valence-band top, the formation energy is 14.90 eV at a charge of −4. By these runs that charge is never stable, and in a larger cell the defect may not keep it.", "With the Fermi level less than 0.23 eV above the valence-band top its energy is below zero, so it would form until it had pushed the Fermi level back.", "The size correction reaches 2.2 eV, so the energy at a charge of −3 is less sure. Only the nearest neighbours are listed, so longer bonds may be left out. HSE06 often makes so wide a gap too narrow, by a few tenths of an eV or, in the widest, by over 2 eV, so levels may lie further from one edge or both than is given, and one just inside the true gap may be missed. The edges' error also passes into the formation energies of charged states, and of those with a shallow or localised carrier."]}, "run_times": {"this_property": ["Our DFT code, r²SCAN single point (8 atoms, 54 k-points): 6 s on 4 vCPUs (AMD EPYC).", "Our DFT code, HSE06 single point (8 atoms, 54 k-points): 13 s on 16 vCPUs (AMD EPYC).", "Our DFT code, r²SCAN single point with band energies (8 atoms, 108 k-points, bands at 4 k-points): 8 s on 4 vCPUs (AMD EPYC).", "Our DFT code, r²SCAN DFPT Γ-point phonons, permittivity and Born charges with their ground state (8 atoms, 5×5×5 k-mesh, further k-points of its own for the field's response): 22 s on 16 vCPUs (AMD EPYC).", "pydefect, finite-size charge corrections, 24 runs: 2 to 3 s each on 4 vCPUs, summing to 52 s.", "Its runs, timed or not, include those on the perfect crystal, and any on an element, but not those behind its hull of competing phases."]}}